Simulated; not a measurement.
{"material": "amorphous SiO₂/largely crystalline HfO₂ with an oxide layer of 50% Nb and 50% Ti", "family": "dipole layers between amorphous silica and largely crystalline hafnia", "design": {"dopant": "Nb", "codopant": "Ti", "share": 50}, "added_cations_1e14_per_cm2": {"Nb": 3.63, "Ti": 3.63}, "method": "Learned potentials made this structure. NEP89 quenched the two films, and PET-MAD relaxed them, and then, with every mass set to 25 u, melted the middle of the stack at 5000 K, held it at 3200 K for 4.5 ps, cooled it to 1400 K in 9 ps and then to 100 K, and relaxed it. r²SCAN at 500 eV (PAW, Γ point, dipole correction) then relaxed it for up to 12 steps, towards 0.12 eV/Å. Atoms tagged 0 stayed where the potentials put them, and those tagged 2 moved as one body. The undoped stacks' and crystalline oxides' values were calculated beforehand in the DFT code, with the same PAW files. A threshold shift is the vacuum step of a blank, which is the same stack with a layer of HfO₂, less this stack's.", "check_against_measurements": "This method missed its check: for six elements, differences between mean shifts were 0.32 V off, where 0.25 was allowed and predicting no change gives 0.44. That supports a large change's direction, and not its size. The other quantities are unchecked. No measured shift was compared for Nb. Measured with Ti alone, in other stacks: about +0.25 V for 1 nm of its oxide (Maeng et al., Applied Physics Letters 96, 082905, 2010).", "limits": "There is no silicon channel, gate metal or fixed charge, and the layer was put at the interface by hand. The potentials have no explicit long-range electrostatics. PET-MAD's energies favour large dipoles more than r²SCAN's do, so it probably exaggerates differences between layers. The slab's free faces can set its gap. The melt's height is fixed by an assumed volume for each oxide, which the added thickness mostly repeats.", "note": "This is one small glass. Its step scatters from glass to glass by 0.6 to 1.2 V, depending on the layer, so only the mean of many is a prediction. A state's shares are as the DFT code divides it among the atoms, and another division would give other shares.", "zero_of_the_shifts": "The blank only adds HfO₂ to HfO₂, which should shift nothing, yet its vacuum step lies 0.26 ± 0.05 V from that of the stack with no layer, for an unknown cause. So the zero of these shifts is unsure by about that much, and those from the blank were mostly more negative than the measured ones. This layer's mean shift is negative from the blank and positive from the stack with no layer, so the calculation doesn't show which way it moves a threshold.", "threshold_shift_of_all_cells_V": {"mean": -0.101, "standard_error": 0.06, "cells": 127, "mean_from_the_stack_with_no_layer": 0.162}, "r2SCAN": {"vacuum_step_hafnia_less_silica_eV": 0.749, "slab_gap_eV": 1.838, "highest_filled_state_shares": {"O": 0.96, "Si": 0.0, "Hf": 0.04, "Ti": 0.0, "Nb": 0.0}, "lowest_empty_state_shares": {"O": 0.25, "Si": 0.01, "Hf": 0.02, "Ti": 0.51, "Nb": 0.21}, "threshold_shift_V": -2.044, "largest_force_left_eV_per_angstrom": 0.082, "dopants": {"Nb": {"effective_coordination_number": 4.61, "oxygen_bond_angstrom": 1.921, "share_of_its_oxygens_on_Si": 0.21, "share_of_its_oxygens_on_Hf": 0.68}, "Ti": {"effective_coordination_number": 3.61, "oxygen_bond_angstrom": 1.817, "share_of_its_oxygens_on_Si": 0.56, "share_of_its_oxygens_on_Hf": 0.38}}, "Si_O_Si_bridges": 41, "oxygens_on_one_Si": 14, "O_O_bonds": 0}, "structure_from_the_learned_potentials": {"cell_angstrom": [10.5, 10.5, 29.0], "elements": "O O Si O O O O Si O O O Si O O O Si O Si Si O O O O O O O Si O Si Si O O O Si O O Si O Si O Si O O O O Si O O Si O Si O O O O Si O O Si O O Si Si O O Si Si O Si Si O O O O Hf O O O O O O O O O Hf Hf O Hf Hf O O Hf O Hf O O O Hf O Hf Hf O O O O O O Hf Hf O O O Hf Hf O O Hf O Hf O O Hf O O O Hf O O O O Hf Hf O Hf O O O Hf O O O O Hf Hf O O O O O Ti O O O Nb Nb O O Ti O Ti O Nb O O Nb O O O Ti O", "tags": "10001001100001100100101100100110101011111001100111110011100001001111001122121112221222121112211211212121222122111212121122221221111222112111212111111111111111111111111111", "positions_angstrom": [[6.529, 9.148, 9.799], [10.329, 9.98, 5.301], [3.38, 1.358, 6.004], [6.757, 5.049, 8.198], [2.386, 6.832, 10.958], [6.169, 8.656, 5.5], [4.841, 9.188, 7.683], [0.469, 1.343, 13.693], [5.538, 10.26, 12.153], [3.032, 5.545, 5.075], [8.821, 7.913, 5.377], [7.364, 7.682, 6.044], [7.902, 3.769, 6.229], [8.608, 7.556, 10.046], [2.943, 2.304, 10.177], [0.332, 0.782, 6.119], [10.494, 8.426, 7.409], [4.075, 2.082, 9.04], [10.331, 9.633, 8.498], [9.469, 2.91, 8.225], [9.24, 4.146, 10.562], [4.723, 3.605, 8.825], [4.81, 6.052, 9.773], [4.91, 0.708, 9.499], [10.488, 4.592, 6.521], [1.016, 7.548, 5.11], [10.232, 3.389, 9.544], [3.54, 8.05, 5.738], [9.413, 3.357, 6.664], [3.994, 7.069, 10.763], [10.457, 6.956, 11.919], [0.295, 0.471, 7.722], [8.631, 0.478, 11.152], [10.304, 8.426, 5.779], [1.907, 5.646, 13.288], [1.853, 0.997, 5.683], [1.525, 6.931, 12.349], [5.643, 5.029, 14.705], [4.663, 0.484, 13.316], [4.588, 8.007, 17.018], [10.235, 0.578, 10.92], [9.912, 2.078, 5.797], [6.963, 6.157, 5.74], [6.57, 4.174, 10.681], [0.865, 4.46, 9.009], [3.625, 4.202, 5.842], [1.872, 6.428, 7.241], [0.425, 0.418, 12.371], [7.813, 8.542, 9.018], [4.094, 8.587, 10.155], [5.712, 4.738, 9.411], [0.358, 9.824, 10.025], [3.558, 1.579, 7.611], [3.666, 2.724, 5.152], [5.375, 1.807, 13.843], [5.02, 9.59, 9.263], [4.564, 6.744, 12.274], [4.324, 0.111, 5.537], [2.386, 6.914, 5.757], [5.187, 4.408, 6.209], [7.48, 7.823, 7.643], [8.906, 7.122, 11.574], [4.714, 9.126, 6.081], [2.556, 3.998, 7.065], [1.871, 8.296, 13.191], [8.61, 3.124, 14.336], [7.95, 4.326, 11.519], [0.203, 2.039, 10.336], [6.7, 4.818, 6.586], [1.29, 4.928, 7.477], [9.691, 4.276, 14.835], [8.726, 9.799, 8.653], [6.407, 5.77, 23.86], [1.157, 8.524, 22.1], [4.58, 4.244, 19.196], [1.148, 5.796, 21.908], [4.159, 9.954, 14.522], [4.138, 5.596, 17.661], [1.323, 0.408, 18.03], [4.661, 8.526, 22.088], [4.659, 0.551, 21.903], [6.407, 0.52, 23.856], [4.48, 10.329, 17.99], [2.904, 5.771, 23.854], [9.91, 9.644, 22.397], [8.155, 1.807, 23.493], [2.987, 4.834, 20.257], [8.156, 7.056, 23.49], [1.21, 9.295, 19.387], [1.96, 8.703, 16.12], [8.982, 1.152, 17.261], [4.657, 1.809, 23.486], [4.656, 3.274, 22.097], [4.765, 0.543, 19.795], [6.362, 4.54, 20.078], [9.907, 8.209, 23.925], [6.213, 1.103, 16.391], [8.046, 9.111, 19.439], [6.405, 8.211, 23.912], [1.328, 4.184, 14.959], [4.656, 7.061, 23.481], [8.936, 6.84, 15.159], [6.404, 2.961, 23.921], [6.333, 9.75, 20.26], [1.153, 3.272, 22.097], [9.904, 5.767, 23.86], [8.163, 8.521, 22.099], [9.137, 5.352, 16.658], [9.902, 4.391, 22.39], [9.903, 2.959, 23.918], [1.756, 7.369, 18.82], [9.912, 5.987, 18.324], [8.191, 5.352, 19.612], [2.903, 4.392, 22.39], [9.939, 9.492, 20.275], [2.91, 8.21, 23.911], [2.658, 6.978, 16.962], [9.91, 0.518, 23.869], [2.262, 2.208, 17.692], [1.561, 3.91, 18.413], [2.904, 2.96, 23.917], [2.91, 9.643, 22.386], [8.162, 0.545, 21.912], [4.658, 5.796, 21.904], [1.226, 5.728, 16.219], [1.155, 1.807, 23.489], [2.911, 0.519, 23.854], [7.464, 3.127, 15.446], [6.547, 1.65, 19.148], [3.348, 3.96, 14.796], [5.155, 2.879, 15.486], [6.407, 4.392, 22.391], [8.153, 3.267, 22.097], [1.154, 7.058, 23.489], [8.436, 3.816, 17.97], [3.696, 6.664, 15.072], [8.154, 5.795, 21.908], [1.089, 5.364, 19.607], [1.017, 2.652, 16.143], [2.944, 9.9, 20.186], [1.152, 0.549, 21.908], [8.037, 3.388, 12.824], [6.413, 9.644, 22.386], [5.619, 6.409, 16.347], [7.82, 7.258, 19.595], [7.334, 6.008, 17.214], [3.835, 2.34, 19.223], [5.745, 3.579, 17.405], [9.9, 4.538, 20.328], [2.367, 9.392, 14.557], [3.267, 0.975, 12.618], [1.255, 2.725, 13.233], [9.508, 1.752, 14.241], [4.082, 5.453, 13.665], [10.283, 0.038, 16.721], [8.034, 5.86, 12.023], [9.478, 9.505, 15.318], [2.797, 2.596, 11.964], [3.671, 2.015, 16.409], [5.613, 9.711, 16.791], [7.546, 10.278, 13.804], [8.184, 8.401, 14.596], [8.245, 8.295, 12.534], [7.125, 9.388, 17.658], [7.23, 2.291, 17.603], [10.009, 9.155, 17.869], [6.498, 8.132, 15.33], [3.86, 3.969, 12.257], [7.35, 10.05, 12.138], [1.166, 0.364, 14.824]]}, "structure_after_r2SCAN": {"cell_angstrom": [10.5, 10.5, 29.0], "elements": "O O Si O O O O Si O O O Si O O O Si O Si Si O O O O O O O Si O Si Si O O O Si O O Si O Si O Si O O O O Si O O Si O Si O O O O Si O O Si O O Si Si O O Si Si O Si Si O O O O Hf O O O O O O O O O Hf Hf O Hf Hf O O Hf O Hf O O O Hf O Hf Hf O O O O O O Hf Hf O O O Hf Hf O O Hf O Hf O O Hf O O O Hf O O O O Hf Hf O Hf O O O Hf O O O O Hf Hf O O O O O Ti O O O Nb Nb O O Ti O Ti O Nb O O Nb O O O Ti O", "tags": "10001001100001100100101100100110101011111001100111110011100001001111001122121112221222121112211211212121222122111212121122221221111222112111212111111111111111111111111111", "positions_angstrom": [[6.549, 9.179, 9.772], [10.329, 9.98, 5.301], [3.38, 1.358, 6.004], [6.757, 5.049, 8.198], [2.403, 6.907, 10.88], [6.169, 8.656, 5.5], [4.841, 9.188, 7.683], [0.589, 1.504, 13.624], [5.615, 10.409, 12.054], [3.032, 5.545, 5.075], [8.821, 7.913, 5.377], [7.364, 7.682, 6.044], [7.902, 3.769, 6.229], [8.665, 7.605, 10.004], [2.925, 2.333, 10.127], [0.332, 0.782, 6.119], [10.494, 8.426, 7.409], [4.076, 2.096, 9.032], [10.331, 9.633, 8.498], [9.469, 2.91, 8.225], [9.228, 4.255, 10.488], [4.723, 3.605, 8.825], [4.793, 6.1, 9.687], [4.951, 0.75, 9.465], [10.488, 4.592, 6.521], [1.016, 7.548, 5.11], [10.226, 3.447, 9.528], [3.54, 8.05, 5.738], [9.413, 3.357, 6.664], [4.004, 7.133, 10.686], [10.508, 7.031, 11.88], [0.295, 0.471, 7.722], [8.688, 0.603, 11.052], [10.304, 8.426, 5.779], [2.003, 5.778, 13.219], [1.853, 0.997, 5.683], [1.582, 7.049, 12.294], [5.808, 5.215, 14.582], [4.764, 0.664, 13.219], [4.778, 8.236, 16.848], [10.295, 0.665, 10.886], [9.912, 2.078, 5.797], [6.963, 6.157, 5.74], [6.569, 4.273, 10.687], [0.869, 4.502, 9.001], [3.625, 4.202, 5.842], [1.872, 6.428, 7.241], [0.481, 0.53, 12.337], [7.827, 8.567, 9.0], [4.096, 8.66, 10.117], [5.693, 4.766, 9.403], [0.37, 9.871, 10.014], [3.558, 1.579, 7.611], [3.666, 2.724, 5.152], [5.501, 1.97, 13.745], [5.047, 9.636, 9.246], [4.631, 6.875, 12.17], [4.324, 0.111, 5.537], [2.386, 6.914, 5.757], [5.187, 4.408, 6.209], [7.48, 7.823, 7.643], [8.961, 7.229, 11.554], [4.714, 9.126, 6.081], [2.556, 3.998, 7.065], [1.939, 8.432, 13.09], [8.769, 3.315, 14.27], [7.972, 4.451, 11.484], [0.247, 2.13, 10.319], [6.7, 4.818, 6.586], [1.29, 4.928, 7.477], [9.847, 4.48, 14.725], [8.727, 9.824, 8.607], [6.678, 6.156, 23.71], [1.428, 8.91, 21.949], [4.838, 4.524, 19.085], [1.419, 6.183, 21.758], [4.284, 10.11, 14.399], [4.347, 5.856, 17.543], [1.538, 0.671, 17.944], [4.932, 8.912, 21.938], [4.93, 0.937, 21.753], [6.678, 0.906, 23.705], [4.699, 10.554, 17.889], [3.175, 6.158, 23.704], [10.18, 10.03, 22.247], [8.426, 2.193, 23.342], [3.252, 5.156, 20.116], [8.426, 7.442, 23.34], [1.471, 9.581, 19.302], [2.131, 8.906, 15.999], [9.166, 1.412, 17.228], [4.928, 2.195, 23.336], [4.926, 3.661, 21.947], [5.004, 0.842, 19.671], [6.618, 4.891, 19.932], [10.177, 8.595, 23.774], [6.395, 1.364, 16.312], [8.313, 9.466, 19.311], [6.675, 8.598, 23.761], [1.472, 4.366, 14.889], [4.927, 7.447, 23.331], [9.217, 7.118, 15.007], [6.675, 3.348, 23.771], [6.599, 10.11, 20.107], [1.423, 3.658, 21.946], [10.175, 6.153, 23.71], [8.434, 8.907, 21.949], [9.402, 5.673, 16.551], [10.173, 4.777, 22.24], [10.174, 3.346, 23.767], [1.996, 7.646, 18.693], [10.137, 6.324, 18.202], [8.44, 5.716, 19.51], [3.174, 4.778, 22.24], [10.201, 9.85, 20.132], [3.181, 8.597, 23.761], [2.868, 7.205, 16.856], [10.181, 0.905, 23.719], [2.456, 2.481, 17.653], [1.819, 4.242, 18.279], [3.175, 3.347, 23.767], [3.18, 10.03, 22.236], [8.433, 0.932, 21.762], [4.929, 6.182, 21.754], [1.393, 5.944, 16.099], [1.426, 2.194, 23.339], [3.182, 0.906, 23.703], [7.619, 3.321, 15.365], [6.759, 2.005, 19.035], [3.492, 4.122, 14.678], [5.329, 3.043, 15.414], [6.678, 4.779, 22.241], [8.424, 3.654, 21.947], [1.424, 7.444, 23.338], [8.665, 4.124, 17.817], [3.845, 6.855, 14.94], [8.425, 6.182, 21.758], [1.357, 5.69, 19.503], [1.172, 2.838, 16.086], [3.196, 10.224, 20.057], [1.423, 0.935, 21.758], [8.143, 3.512, 12.772], [6.684, 10.03, 22.236], [5.828, 6.612, 16.228], [8.092, 7.62, 19.455], [7.573, 6.315, 17.061], [4.061, 2.631, 19.102], [5.94, 3.872, 17.265], [10.158, 4.883, 20.182], [2.496, 9.562, 14.429], [3.36, 1.153, 12.546], [1.347, 2.889, 13.151], [9.649, 1.933, 14.203], [4.22, 5.607, 13.597], [10.49, 0.328, 16.642], [8.058, 5.984, 11.992], [9.638, 9.813, 15.239], [2.859, 2.773, 11.897], [3.831, 2.236, 16.341], [5.824, 9.96, 16.694], [7.664, 10.483, 13.707], [8.383, 8.655, 14.525], [8.353, 8.462, 12.461], [7.352, 9.637, 17.521], [7.48, 2.6, 17.493], [10.234, 9.423, 17.752], [6.704, 8.307, 15.202], [3.944, 4.12, 12.114], [7.422, 10.198, 12.059], [1.351, 0.568, 14.733]]}, "run_times": ["melt and quench of 2 cells with the learned potential PET-MAD, 64 runs (170 atoms): 3,146 to 6,176 s each on 4 vCPUs (AMD EPYC, Intel Xeon).", "r²SCAN relaxation, 128 runs (170 atoms): 121 to 944 s each on 16 vCPUs (AMD EPYC, Intel Xeon).", "HSE06 single point, 4 runs (170 atoms): 525 to 1,645 s each on 16 vCPUs (AMD EPYC, Intel Xeon)."]}